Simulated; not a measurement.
{"formula": "Be5Te3Se2", "space_group": "I-4m2", "property": "point defect", "of": {"defect": "Te vacancy", "site": ["Te", "4f", 0, 0.5, 0.6437]}, "method": {"name": "DD-RSH-CAM supercell at one k-point, with the atoms held where r²SCAN left them after a search in PBEsol, and corrected for its size", "program": "VASP 6.6.1, with our DFT code for the band gap and the permittivities, and pydefect 0.10.1 for the correction", "known_error": "Seven anion vacancies' levels were 0.2 eV from measured ones on average."}, "notes": ["The remaining notes are on the crystal's structure and ground state.", "The gap in r²SCAN is typically 20 to 30% too narrow, by our tests.", "With spin–orbit coupling a gap in r²SCAN is usually too narrow, so it needn't be nearer the real one than the gap without."], "caution": "Some of these results are doubtful; see the notes after them.", "structure": {"cell": {"a": 3.871, "c": 27.197}, "sites": [["Be", "2a", 0, 0, 0], ["Be", "4e", 0, 0, 0.1968], ["Be", "4e", 0, 0, 0.4098], ["Te", "2c", 0, 0.5, 0.25], ["Te", "4f", 0, 0.5, 0.6437], ["Se", "4f", 0, 0.5, 0.0451]], "relaxed_in": "r²SCAN", "starting_structure": "a calculated one, made by putting other elements into a structure from the Materials Project or the Crystallography Open Database and relaxing it with the learned potential PET-OMat"}, "values": {"host_band_gap_eV": 2.96, "stable_charges": [2, 1, 0, -2], "further_charges_may_be_stable": true, "transition_levels": [{"charges": "+2/+1", "above_valence_band_eV": 1.43, "below_conduction_band_eV": 1.53}, {"charges": "+1/0", "above_valence_band_eV": 1.55, "below_conduction_band_eV": 1.4}, {"charges": "0/-2", "above_valence_band_eV": 2.66, "below_conduction_band_eV": 0.29}]}, "ground_state": {"method": "r²SCAN", "program": "our DFT code", "energy_above_hull_meV_per_atom": 34, "magnetic_order": "none"}, "notes_on_the_results": {"notes": ["Charges from +2 to −4 were calculated, in a supercell of 90 atoms whose images lie 11.6 Å apart. There, at one mean-value k-point, away from Γ, VASP relaxed 19 defect structures with PBEsol, and then, with r²SCAN, the best at each charge that the defect held. A relaxation stops, often at its first step in the second functional, once it is predicted to gain under 4 meV more in the first or 8 meV in the second, and that gain is counted. One that runs out of steps may have up to 50 meV left. The size correction (after Kumagai and Oba) uses a static permittivity of 8.0 to 8.2 by axis. Of two sites it is on the one that is lowest at a charge of +2, by 0.03 eV in PBEsol. Its other charges were started only there, and on another site its levels may differ.", "VASP then ran DD-RSH-CAM on five of the defect's structures and on the perfect cell, with the atoms held. Those are the states that were stable in r²SCAN or might become so, and the hybrid hasn't tested any other charge. The valence-band top is the perfect cell's highest level, moved by r²SCAN's step from its k-point to the true top, and the gap of 3.0 eV is DD-RSH-CAM's by our DFT code. These values leave out spin–orbit coupling, which narrows the ground state's gap by 0.27 eV. DD-RSH-CAM's share of exact exchange falls from 100% at short range to 16% at long range, which is the inverse of the crystal's electronic permittivity, and is half way between at 0.4 Å.", "As the Fermi level rises through the gap, the defect's charge goes from +2 to +1, then 0, then −2. (+2/+1) lies 1.43 eV above the valence-band top and 1.53 eV below the conduction-band bottom. (+1/0) lies 1.55 eV above the valence-band top and 1.40 eV below the conduction-band bottom. (0/−2) lies 2.66 eV above the valence-band top and 0.29 eV below the conduction-band bottom. It takes more than one electron at once, but there the charge −1 lies 0.09 eV higher, so near that a negative U isn't shown.", "Counting from the valence-band top, the study from r²SCAN's energies, in HSE06's gap of 2.7 eV, has (+2/+1) at 1.14 eV; (+1/0) at 1.28 eV; (0/−1) at 2.41 eV; (−1/−2) at 2.44 eV. That puts (+2/+1) 1.52 eV, (+1/0) 1.38 eV, (0/−1) 0.25 eV and (−1/−2) 0.22 eV below HSE06's conduction-band bottom.", "At a charge of +2, its 4 nearest Be (at first 2.42 Å away) move about 0.5 Å outwards. At a charge of +1, with one unpaired electron and 72% of the atoms' spin on four Be, its 4 nearest Be (at first 2.42 Å away) move about 0.2 Å outwards. At a charge of 0, its 4 nearest Be (at first 2.42 Å away) move by 0.1 to 0.3 Å inwards. At a charge of −2, its 4 nearest Be (at first 2.42 Å away) move about 0.5 Å inwards.", "That near the conduction-band bottom, and at so high a charge, (0/−2) may not lie in the gap at all, given the error of the correction for the cell's size.", "The charge +1 is stable by only 0.06 eV, which is within this method's error, so it may not be stable at all."]}, "run_times": {"this_property": ["Our DFT code, r²SCAN DFPT permittivity and Born charges with their ground state (10 atoms, 81 k-points, further k-points of its own for the field's response): 16 s on 16 vCPUs (AMD EPYC).", "Our DFT code, RPA@r²SCAN dielectric matrix at one q-point with its ground state (10 atoms, 9 k-points, 850 empty bands, 150 eV screening cutoff): 33 s on 16 vCPUs (AMD EPYC).", "Our DFT code, DD-RSH-CAM single point (10 atoms, 49 k-points): 44 s on 16 vCPUs (AMD EPYC).", "Our DFT code, DD-RSH-CAM's screened stand-in single point with band energies (10 atoms, 49 k-points, bands at 3 k-points): 72 s on 16 vCPUs (AMD EPYC).", "Our DFT code, r²SCAN single point (10 atoms, 49 k-points): 9 s on 4 vCPUs (AMD EPYC).", "Our DFT code, HSE06 single point with band energies (10 atoms, 49 k-points, bands at 3 k-points): 67 s on 16 vCPUs (AMD EPYC).", "Our DFT code, r²SCAN single point with band energies (10 atoms, 144 k-points, bands at 4 k-points): 11 s on 4 vCPUs (AMD EPYC).", "Our DFT code, r²SCAN DFPT Γ-point phonons, permittivity and Born charges with their ground state (10 atoms, 81 k-points, further k-points of its own for the field's response): 34 s on 16 vCPUs (AMD EPYC).", "pydefect, finite-size charge corrections, 26 runs: 2 to 3 s each on 4 vCPUs (AMD EPYC), summing to 68 s.", "Its runs, timed or not, include those on the perfect crystal, and the semilocal search for the defect's structures."]}}